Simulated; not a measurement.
{"formula": "FeUI6", "space_group": "C2/m", "property": "refractive index and optical absorption", "method": {"name": "r²SCAN+U+rVV10 by independent particles, moved to HSE06's gap, without excitons, local fields, phonons or spin–orbit coupling", "program": "dft", "known_error": "We have no test on magnets, and in our tests on 54 other crystals with direct gaps over 1.2 eV, it missed the refractive index measured below the gap by 3% on average."}, "notes": ["Spin–orbit coupling, which is left out, splits a partly filled f shell, and may change the gap and this spectrum markedly.", "The onsets share the error of HSE06's gap. We have no test on such magnets, and in our tests on four magnetic dioxides of actinides HSE06 missed the measured gap by 0.3 eV on average.", "The remaining notes are on the crystal's structure and ground state.", "A partly filled 5f shell has several states in r²SCAN, and a calculation can end in one that is up to 0.1 eV per atom above the lowest, with another gap and another ranking of the magnetic orders.", "The ground state's moments on uranium are the spins alone, without the orbital moments that spin–orbit coupling brings. The real moments on uranium, and their order, may be quite different, or they may vanish.", "r²SCAN puts the filled 5f levels of uranium too high and the empty ones too low, so the real gap may be much wider than r²SCAN's, as it was by 1.5 to 2 eV in our tests of three dioxides.", "r²SCAN+U+rVV10 can choose the wrong magnetic order, or give one to a crystal that really has none."], "caution": "Some of these results are doubtful; see the notes after them.", "structure": {"cell": {"a": 7.294, "b": 12.597, "c": 6.945, "beta": 90.41}, "sites": [["Fe", "2a", 0, 0, 0], ["U", "2c", 0, 0, 0.5], ["I", "4i", 0.3247, 0, 0.7647], ["I", "8j", 0.164, 0.1615, 0.2338]], "relaxed_in": "r²SCAN+U+rVV10 (U = 2.5 eV on Fe)", "starting_structure": "a calculated one from the Alexandria database"}, "values": {"refractive_index_at_long_wavelengths": 2.11, "electronic_permittivity": 4.47, "refractive_index_at_589_nm": 2.21, "refractive_index_at_589_nm_by_polarisation": {"at 22° from b": 2.15, "at 23° from a": 2.16, "nearly perpendicular to the ab plane": 2.31}, "birefringence_at_long_wavelengths": 0.123, "birefringence_at_589_nm": 0.159, "abbe_number": null, "onset_of_direct_absorption_at_1_per_μm_eV": 2.66, "onset_above_band_gap_eV": 0.16, "onset_of_direct_absorption_at_10_per_μm_eV": 3.83, "direct_absorption_at_589_nm_per_μm": 0, "efficiency_of_an_ideal_solar_cell_0.5_μm_thick_by_direct_absorption_percent": 5.9}, "ground_state": {"method": "r²SCAN+U+rVV10", "program": "dft", "energy_above_hull_meV_per_atom": 0, "magnetic_order": "antiferromagnetic"}, "notes_on_the_results": {"notes": ["Every transition is moved up by 1.58 eV, which makes the least direct gap 2.55 eV, as in HSE06. The band gap in HSE06 is 2.50 eV, and without phonons nothing is absorbed between the two.", "The transition across r²SCAN+U+rVV10's least direct gap is forbidden or nearly so: its Kane energy 2|p|²/m is under 0.01 eV. No transition at that point up to 3.0 eV higher has a mean Kane energy of 1 eV.", "Some polarisation reaches 1 per μm at 2.62 eV, but from 2.83 to 3.04 eV none does, and only at 3.32 eV do they all. The first polarisation lies at 33° from c and the last at 40° from c, 14° apart. In between, the strongest absorption falls back to 0.00 per μm, at 2.94 eV.", "Up to 10 eV, the mean ε₂, smoothed by 0.1 eV, has peaks of 0.19 at 2.7 eV, 4.0 at 4.7 eV, 6.1 at 6.1 eV and 7.1 at 8.8 eV.", "The mean index rises by 0.0972 from 656 to 486 nm, for an Abbe number of 12.4, which doesn't count, since the crystal absorbs at or near those wavelengths.", "Sunlight (AM1.5G) offers 6.2 mA/cm² above the band gap of 2.50 eV, of which a film 500 nm thick on a mirror, with no reflection at its front, absorbs 2.9 by direct transitions. With only the radiative loss of a perfect absorber with that gap, a film's efficiency would be 5.9%. That is as uncertain as the absorption near the edge.", "The shift exceeds the gap that it corrects, so the strength of the absorption near the edge is uncertain. Where that absorption is strong, the index is uncertain too, even at long wavelengths. In a magnet one shift for all transitions is crude, and those within an ion's own shell, which colour many such crystals, are missing. Local fields would lower the index and the absorption most for light polarised perpendicular to its chains. With uranium, spin–orbit coupling could lower the edge by anything from almost nothing to about 1.2 eV, and no value from this spectrum is corrected for that. If p, d or f levels of uranium and I form a band edge, spin–orbit coupling mixes them, which can brighten a weak or forbidden transition, though not one that parity forbids, and can shrink the spread between polarisations. r²SCAN+U+rVV10 misplaces the f levels of uranium, so the transitions from or to them are unreliable.", "A weaker band lies below the main absorption, and the onset at 1 per μm may be either's.", "The remaining notes are on the crystal's structure and ground state.", "The crystal's structure is within 0.1 Å of space group P-31m."]}, "run_times": {"this_property": ["HSE06 single point with band energies, 2 runs (16 atoms, 12 k-points, bands at 7 k-points, spin-polarised): 15 to 57 min each on 32 vCPUs.", "PBEsol+U single point, 2 runs (16 atoms, 4 k-points, spin-polarised): 34 s to 4.2 min each on 4 vCPUs.", "PBEsol+U search for the lowest filling of the orbitals (16 atoms, 4 k-points, spin-polarised, light settings): 4.3 min on 4 vCPUs (AMD EPYC).", "r²SCAN+U+rVV10 single point with independent-particle optics, with its SCF unconverged (16 atoms, 64 k-points, 141 empty bands, spin-polarised): 5.5 min on 16 vCPUs (AMD EPYC).", "r²SCAN+U+rVV10 single point with independent-particle optics, 2 runs (16 atoms, 64 k-points, spin-polarised): 3.5 min (1 k-point for the optics, 63 empty bands) and 61 min (141 empty bands, k·p interpolation between the k-points) on 16 vCPUs (AMD EPYC).", "Together these used 58 vCPU-hours."]}}